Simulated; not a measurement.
{"formula": "NaTiSe4", "space_group": "P2_1/c", "property": "orbital make-up of the electronic states", "method": {"name": "r²SCAN, with Löwdin's projections of the states", "program": "our DFT code", "known_error": "In our tests on 61 crystals, our DFT code and VASP agreed within 0.05 eV on a centre and 1 point on a share nine times in ten, but another choice of orbitals often changes a share by 10 to 60% of itself, and typically moves a centre by 0.1 eV, or by 0.3 for an early metal's d and 0.7 for a metal's p."}, "notes": ["Our DFT code projects the states on free atoms' orbitals, made orthogonal by Löwdin's method, and our own script averages over energy, so counts and shares are approximate.", "A shell's centre is the mean energy of the middle 80% of its filled states, over all its element's atoms, and its marks are the means around their 10% and 90% points. Its count includes its share of the bonds, so a formally empty shell has one too.", "Energies are from the valence-band top, and states are counted down to −17 eV. A shell may have gaps between its marks, so its centre is a mean and needn't be a level. Weight in a distant band can pull a mark far out, and the centre too.", "The shares of the highest filled and the lowest empty state are means over any states that are degenerate with them. Those within 0.3 eV can differ, since a flatter band nearby can outweigh that state.", "The rest of the states lies in shells that aren't named, such as most elements' outer s, or in no orbital, as between the atoms. Most metals' empty p shells aren't projected on, so their neighbours' counts and shares take in part of that weight.", "These states are calculated without spin–orbit coupling, which would split Se 4p.", "The remaining notes are on the crystal's structure and ground state.", "The gap in r²SCAN is typically 20 to 30% too narrow, by our tests."], "structure": {"cell": {"a": 13.004, "b": 7.276, "c": 13.14, "beta": 106.33}, "sites": [["Na", "4e", 0.0378, 0.1661, 0.1177], ["Na", "4e", 0.403, 0.1817, 0.1299], ["Ti", "4e", 0.2317, 0.7244, 0.1155], ["Ti", "4e", 0.2809, 0.7, 0.3745], ["Se", "4e", 0.0484, 0.5864, 0.1046], ["Se", "4e", 0.1005, 0.6923, 0.7421], ["Se", "4e", 0.1765, 0.5173, 0.5004], ["Se", "4e", 0.2316, 0.0044, 0.4639], ["Se", "4e", 0.2527, 0.0838, 0.7542], ["Se", "4e", 0.377, 0.629, 0.7698], ["Se", "4e", 0.395, 0.6407, 0.0474], ["Se", "4e", 0.4082, 0.0761, 0.9014]], "relaxed_in": "r²SCAN", "starting_structure": "a measured one from the Crystallography Open Database"}, "values": {"filled_shells": {"Ti 3d": {"electrons_per_atom": 2.7, "centre_eV": -2.15, "lower_mark_eV": null, "upper_mark_eV": -0.7}, "Se 4p": {"electrons_per_atom": 4.4, "centre_eV": -2.51, "lower_mark_eV": -5.0, "upper_mark_eV": -0.6}}, "shares_within_0.3_eV_of_the_valence_band_top_percent": {"Se 4p": 87, "Ti 3d": 10, "the rest": 2}, "shares_within_0.3_eV_of_the_conduction_band_bottom_percent": {"Ti 3d": 63, "Se 4p": 31, "the rest": 6}, "shares_of_the_highest_filled_state_percent": {"Se 4p": 81, "Ti 3d": 16, "the rest": 2}, "shares_of_the_lowest_empty_state_percent": {"Ti 3d": 68, "Se 4p": 27, "the rest": 5}}, "ground_state": {"method": "r²SCAN", "program": "our DFT code", "energy_above_hull_meV_per_atom": 1, "magnetic_order": "none"}, "notes_on_the_results": {"notes": ["Part of Ti 3d lies far down, among the s bands, which pull its lower mark down to −6.7 eV, so that isn't given as a value."]}, "run_times": {"this_property": ["Our DFT code, r²SCAN single point with density of states (48 atoms, 36 k-points, 200-point k-mesh for the density of states): 13 min on 16 vCPUs (Intel Xeon)."]}}